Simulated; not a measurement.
{"formula": "Na3Ca2ReO6", "space_group": "C2/m", "property": "band gap", "method": {"name": "HSE06, without phonons or spin–orbit coupling", "program": "dft", "known_error": "In our one test on a magnet of a 4d or 5d metal HSE06's gap was about 2 eV wider than the measured one, and in 44 magnetic insulators of 3d metals it missed by 0.7 eV on average."}, "notes": ["Whether the gap is direct is judged in the zone of the magnetic cell, which is twice as large as the crystal's primitive cell and folds its bands.", "Spin–orbit coupling, which is left out, may change this gap.", "The remaining notes are on the crystal's structure and ground state.", "The magnetic orders were compared without spin–orbit coupling, which is strong on Re, and can change which is lowest.", "r²SCAN can choose the wrong magnetic order, or give one to a crystal that really has none."], "caution": "Some of these results are doubtful; see the notes after them.", "structure": {"cell": {"a": 5.678, "b": 9.839, "c": 5.74, "beta": 109.4}, "sites": [["Na", "2a", 0, 0, 0], ["Na", "4g", 0, 0.3369, 0], ["Ca", "4h", 0, 0.1681, 0.5], ["Re", "2d", 0, 0.5, 0.5], ["O", "4i", 0.2821, 0, 0.7045], ["O", "8j", 0.2186, 0.3538, 0.715]], "relaxed_in": "r²SCAN", "starting_structure": "a calculated one from the Alexandria database"}, "values": {"band_gap_eV": 1.83, "gap_type": "indirect, but nearly direct", "least_direct_gap_eV": 1.84, "band_gap_with_spin_orbit_eV": null}, "ground_state": {"method": "r²SCAN", "program": "dft", "energy_above_hull_meV_per_atom": 45, "band_gap_eV": 0.57, "band_gap_with_spin_orbit_eV": 0.56, "magnetic_order": "antiferromagnetic"}, "notes_on_the_results": {"notes": ["HSE06 can hold up moments and open a false gap in a compound of a 4d or 5d metal that is really a metal, as many ruthenates and molybdates are.", "HSE06 with spin–orbit coupling isn't set up here for magnets. The change that the coupling makes in r²SCAN would leave a gap of 1.81 eV, but what it does to this partly filled shell there needn't hold in HSE06.", "The remaining notes are on the crystal's structure and ground state.", "In its magnetic order, a distortion shifts atoms by up to 0.05 Å, which is averaged out in the structure that is given."]}, "run_times": {"this_property": ["HSE06 single point with band energies (24 atoms, 32 k-points, bands at 8 k-points, spin-polarised): 85 s on 16 vCPUs (Intel Xeon)."]}}